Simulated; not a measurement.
{"formula": "Sc3GaO6", "space_group": "R-3", "property": "Seebeck coefficient against doping and temperature", "of": {"carriers": "holes"}, "method": {"name": "Boltzmann equation at a constant relaxation time, on HSE06's bands with spin–orbit coupling, as our own script fitted them to its levels and r²SCAN's", "program": "The DFT code and BoltzTraP2 26.3.1"}, "notes": ["BoltzTraP2 interpolated the bands from 222 k-points that symmetry leaves distinct, and misses further points near the edges by about 2 meV.", "Each mass is that of one parabolic band with as many holes and the same conductivity or Seebeck coefficient.", "The values without an axis are for grains of all orientations side by side.", "While one sign of carrier conducts, the coefficient depends on how the relaxation time changes with energy, and not on its length. The second set of values has scattering in proportion to the density of states, which in doped crystals missed measurements by more, nearly always falling short, and sometimes had the wrong sign.", "Doping only moves the Fermi level in the static crystal's bands, which is crude at 10²¹ per cm³. Phonon drag and polarons are left out, and whether the crystal can be so doped or so heated isn't calculated.", "The remaining notes are on the crystal's structure and ground state.", "The gap in r²SCAN is typically 20 to 30% too narrow, by our tests."], "caution": "Some of these results are doubtful; see the notes after them.", "values": {"net_doping_per_cm3": [1e+18, 1e+19, 1e+20, 1e+21], "seebeck_coefficient_microvolt_per_K": {"300 K": [732, 534, 338, 157], "600 K": [816, 618, 420, 226], "900 K": [857, 658, 460, 263]}, "seebeck_coefficient_with_scattering_by_density_of_states_microvolt_per_K": {"300 K": [664, 466, 271, 102], "600 K": [772, 574, 377, 190], "900 K": [823, 625, 427, 233]}, "seebeck_coefficient_by_axis_microvolt_per_K": {"a": {"300 K": [740, 541, 345, 164], "600 K": [820, 622, 424, 229], "900 K": [857, 658, 460, 262]}, "c": {"300 K": [712, 514, 317, 132], "600 K": [801, 603, 405, 214], "900 K": [857, 659, 461, 267]}}, "conductivity_over_relaxation_time_1e18_per_ohm_m_s": {"300 K": [0.0081, 0.081, 0.79, 6.8], "600 K": [0.0055, 0.055, 0.55, 5.1], "900 K": [0.0043, 0.043, 0.43, 4.1]}, "conductivity_over_relaxation_time_by_axis_1e18_per_ohm_m_s": {"a": {"300 K": [0.0091, 0.091, 0.89, 7.9], "600 K": [0.0065, 0.065, 0.65, 6.1], "900 K": [0.0052, 0.052, 0.52, 4.9]}, "c": {"300 K": [0.0061, 0.061, 0.59, 4.7], "600 K": [0.0035, 0.035, 0.35, 3.1], "900 K": [0.0027, 0.027, 0.27, 2.5]}}, "fermi_level_below_the_valence_band_top_eV": {"300 K": [-0.16, -0.1, -0.04, 0.03], "600 K": [-0.38, -0.26, -0.14, -0.02], "900 K": [-0.62, -0.45, -0.27, -0.08]}, "conductivity_mass_in_electron_masses": {"300 K": [3.5, 3.5, 3.6, 4.2], "600 K": [5.1, 5.1, 5.1, 5.5], "900 K": [6.5, 6.5, 6.5, 6.8]}, "seebeck_mass_in_electron_masses": {"300 K": [6.4, 6.4, 6.4, 6.5], "600 K": [6.1, 6.1, 6.1, 6.0], "900 K": [5.5, 5.6, 5.5, 5.4]}, "highest_power_factor_over_relaxation_time_1e10_W_per_m_K2_s": {"300 K": 17, "600 K": 26, "900 K": 29}, "doping_at_that_power_factor_per_cm3": {"300 K": 9e+20, "600 K": 1e+21, "900 K": 1e+21}, "seebeck_coefficient_at_that_power_factor_microvolt_per_K": {"300 K": 165, "600 K": 226, "900 K": 263}, "gap_of_these_bands_eV": 6.26}, "structure": {"cell": {"a": 8.773, "c": 10.228}, "sites": [["Sc", "18f", 0.0421, 0.2673, 0.2057], ["Ga", "3a", 0, 0, 0], ["Ga", "3b", 0, 0, 0.5], ["O", "18f", 0.0253, 0.2077, 0.4006], ["O", "18f", 0.0272, 0.1867, 0.8791]], "relaxed_in": "r²SCAN", "starting_structure": "a calculated one from the Alexandria database"}, "ground_state": {"method": "r²SCAN", "program": "dft", "energy_above_hull_meV_per_atom": 11, "magnetic_order": "none"}, "notes_on_the_results": {"notes": ["The bands are r²SCAN's, corrected by a fit to HSE06's own levels at 36 k-points. Near the edges the fit misses a point that is left out of it by about 6 meV, on average.", "The bands have a gap of 6.26 eV, against a gap of 4.96 eV in r²SCAN with spin–orbit coupling.", "Within 0.3 eV of their top, the valence bands have maxima at the zone-boundary point k = (0.5, 0.5, 0) (3 valleys), at the zone-boundary point k = (0, 1, 0.5) (one valley, 0.09 eV lower), at Γ (one valley, 0.11 eV lower), at a point near k = (0.18, 0.77, 0.27) (6 valleys, 0.23 eV lower) and further off at other points. Here k is in the reciprocal axes of the conventional cell. Valleys with a barrier of under 15 meV between them count as one.", "The highest power factor is sought among the dopings of 10¹⁷ to 10²¹ per cm³ that give the coefficient the carriers' own sign, and leave the Fermi level within 0.5 eV of the gap. At 600 and 900 K it is still rising at one of those limits.", "The remaining notes are on the crystal's structure and ground state.", "Learned potentials relaxed some other structures of this formula and put them higher, and DFT didn't calculate them, so one may still be lower."], "on_the_method": {"known_error": "In our only tests with gaps over 1 eV in r²SCAN, on three oxides and TiCoSb, whose gaps reach 2.2 eV, it fell short of all 14 measured coefficients, typically by a third."}}, "run_times": {"this_property": ["r²SCAN+SOC single point with band energies, 5 runs (20 atoms, 54 k-points): from 8 s (bands at 6 k-points) to 38 s (bands at 77 k-points) on 16 vCPUs, summing to 2.0 min.", "Gaussian-process model of a hybrid's correction to the bands, 3 runs: 3 s each on 4 vCPUs (Intel Xeon), summing to 9 s.", "HSE06+SOC single point with band energies, 4 runs (20 atoms, 3×3×3 k-mesh, light settings): from 53 s (bands at 6 k-points) to 70 s (bands at 9 k-points) on 32 vCPUs (AMD EPYC), summing to 4.1 min.", "BoltzTraP2, band interpolation and Boltzmann transport (20 atoms, 24 bands, 222 irreducible k-points): 8 s on 4 vCPUs (Intel Xeon).", "BoltzTraP2, band interpolation and search for valleys (20 atoms, 24 bands, 222 irreducible k-points): 3 s on 4 vCPUs (Intel Xeon).", "Together these used 2.7 vCPU-hours."]}}